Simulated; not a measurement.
{"formula": "K3La2ErSe6", "space_group": "C2/m", "property": "effective masses", "method": {"name": "r²SCAN+rVV10 without spin–orbit coupling or phonons, as the bare bands' conductivity masses, averaged over each edge's carriers at 300 K", "program": "Our DFT code and BoltzTraP2 26.3.1", "known_error": "We have no test with 4f electrons in the core, and in our tests against HSE06 with spin–orbit coupling, r²SCAN's mean masses were 8% off for the electrons of 12 semiconductors and 13% off for the holes of nine, which were mostly too light."}, "notes": ["A carrier's mass is the harmonic mean over directions.", "The distance to the next band is the least at one k-point, among the states within 0.1 eV of the edge.", "Real 4f levels, which are left out, can lie within the gap, and then take the place of a band edge.", "Coordinates of k are in the reciprocal axes of the conventional cell.", "The remaining notes are on the crystal's structure and ground state.", "Er is calculated as trivalent, with its 4f electrons held in the core, so their moment and levels are left out. Its PAW file is pslibrary's, regenerated with an added f projector that was set by agreement with VASP.", "The gap in r²SCAN+rVV10 is usually too narrow, but the 4f levels that are left out, above all Pr's and Tb's, can really lie inside a wide gap, and make the real one narrower still."], "structure": {"cell": {"a": 7.485, "b": 12.966, "c": 7.949, "beta": 108.33}, "sites": [["K", "2a", 0, 0, 0], ["K", "4g", 0, 0.3312, 0], ["La", "4h", 0, 0.1663, 0.5], ["Er", "2d", 0, 0.5, 0.5], ["Se", "4i", 0.252, 0, 0.7123], ["Se", "8j", 0.2302, 0.3404, 0.712]], "relaxed_in": "r²SCAN+rVV10", "starting_structure": "a calculated one from the Alexandria database"}, "values": {"electron_mass_mₑ": 0.63, "electron_masses_by_direction_mₑ": {"along b": 0.59, "at 5° from a": 0.6, "at 5° from the normal to the ab plane": 0.71}, "electron_density_of_states_mass_mₑ": 1.5, "effective_density_of_conduction_states_at_300_K_per_cm3": 4.5e+19, "conduction_bottom_at": "zone-boundary point k = (0, 1, 0)", "distance_to_the_next_conduction_band_eV": 0.23, "hole_mass_mₑ": 0.98, "hole_masses_by_direction_mₑ": {"along a": 0.73, "along b": 0.74, "normal to the ab plane": 3.1}, "hole_density_of_states_mass_mₑ": 1.7, "effective_density_of_valence_states_at_300_K_per_cm3": 5.7e+19, "valence_top_at": "Γ", "distance_to_the_next_valence_band_eV": 0.0}, "ground_state": {"method": "r²SCAN+rVV10", "program": "our DFT code", "energy_above_hull_meV_per_atom": 9, "magnetic_order_without_4f_moments": "none"}, "notes_on_the_results": {"notes": ["Two bands meet at the valence top, to within 5 meV."]}, "run_times": {"this_property": ["Our DFT code, r²SCAN+rVV10 single point with band energies, 6 runs (12 atoms, 3×3×3 k-mesh): from 10 s (bands at 53 k-points) to 35 s (bands at 287 k-points) on 16 vCPUs (Intel Xeon), summing to 2.6 min.", "BoltzTraP2, band interpolation and Boltzmann transport (12 atoms, 8 bands, 731 irreducible k-points): 26 s on 4 vCPUs (AMD EPYC).", "Together these used 44 vCPU-minutes."]}}